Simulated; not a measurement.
{"formula": "Ca11Si4O18S", "space_group": "I4/mmm", "property": "spin–orbit splittings at the band edges", "method": {"name": "r²SCAN with spin–orbit coupling", "program": "dft", "known_error": "In our tests on 11 semiconductors with no atom heavier than tellurium, r²SCAN's split-off energies were typically 5% under the measured ones (in Carrier and Wei, arXiv:cond-mat/0403409), while its gaps are usually too narrow, and its spin splittings have had only one test against measurement (Sakano et al., arXiv:1205.3005)."}, "notes": ["The bands, and so the gap, were made self-consistent with spin–orbit coupling, with no atom moved.", "The crystal has an inversion, which with time reversal keeps every level twofold, so no band's spins are split.", "Coordinates of k are in the reciprocal axes of the conventional cell.", "The remaining notes are on the crystal's structure and ground state.", "A measured crystal that otherwise matches it is reported with a distortion to a lower symmetry, which the calculated one lacks.", "The gap in r²SCAN is typically 20 to 30% too narrow, by our tests."], "values": {"r²SCAN_gap_without_the_coupling_eV": 4.18, "r²SCAN_gap_with_the_coupling_eV": 4.18, "valence_top_at": "zone-boundary point k = (1, 0, 0)", "conduction_bottom_at": "Γ", "valence_spin_splitting_meV": 0, "valence_spin_splitting_coefficient_α_eV_Å": 0, "conduction_spin_splitting_meV": 0, "conduction_spin_splitting_coefficient_α_eV_Å": 0}, "structure": {"cell": {"a": 10.425, "c": 8.829}, "sites": [["Ca", "2a", 0, 0, 0], ["Ca", "4c", 0, 0.5, 0], ["Ca", "16n", 0, 0.2492, 0.3011], ["Si", "8h", 0.2107, 0.2107, 0], ["O", "4d", 0, 0.5, 0.25], ["O", "16l", 0.1813, 0.3642, 0], ["O", "16m", 0.1446, 0.1446, 0.149], ["S", "2b", 0, 0, 0.5]], "relaxed_in": "r²SCAN", "starting_structure": "a measured one from the Crystallography Open Database"}, "ground_state": {"method": "r²SCAN", "program": "dft", "energy_above_hull_meV_per_atom": 21, "magnetic_order": "none"}, "notes_on_the_results": {"notes": ["Without the coupling, neither edge is a threefold level that lies clear of the other bands, so no split-off energy is given.", "The remaining notes are on the crystal's structure and ground state.", "The crystal's relaxation began in space group I-4m2 with 34 atoms in the primitive cell, and ended within 0.03 Å of the higher symmetry of space group I4/mmm."]}, "run_times": {"this_property": ["r²SCAN+SOC single point with band energies (34 atoms, 3×3×3 k-mesh, with a search for the band edges over many further k-points): 27 s on 16 vCPUs (AMD EPYC)."]}}